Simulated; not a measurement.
{"formula": "CsZnScF6", "space_group": "Imma", "property": "relaxed structure and formation energy", "method": {"name": "r²SCAN", "program": "dft", "known_error": "On oxides and halides in our tests, it missed measured formation enthalpies by 0.07 eV per atom and volumes by 1% on average. Its competing phases and elements may have used any of our builds. Put on one zero, their energies agreed within 0.13 meV per atom in nine of ten, but about one magnetic run in fifty ended in another state."}, "notes": ["A learned potential took the relaxation's first steps, and DFT finished it. No distortion of lower symmetry was looked for, except any that an order of spins or orbitals brings, so the crystal may be unstable against one.", "The hull is built from a list of measured and predicted phases of these elements, in the same method. Most of those were relaxed by a learned potential and then loosely by DFT, which in a few left the potential's cell as it was.", "In our tests the cohesive energies of 22 transition metals missed by 0.4 eV per atom on average, and a compound carries its elements' errors in proportion.", "A label such as F1 counts that element's sites, in the structure's order.", "The formation energy is relative to bcc Cs, hcp Zn, hcp Sc (ferromagnetic in r²SCAN, unlike the real metal; the moments lower that metal by about 40 meV per Sc atom) and F₂ molecules.", "The gap of a halide in r²SCAN is typically 25 to 35% too narrow, by our tests."], "values": {"formation_energy_eV_per_atom": -3.474, "energy_above_hull_meV_per_atom": 0, "cohesive_energy_eV_per_atom": 4.75, "band_gap_eV": 5.6, "gap_is_direct": false, "least_direct_gap_eV": 5.66, "density_g_per_cm3": 3.94, "volume_Å3_per_atom": 16.73, "magnetic_order": "none", "dimensions_of_bonding": 3, "is_polar": false, "nearest_neighbours_Å": {"Zn–F": 1.97, "Sc–F": 2.0, "Cs–F": 3.08}, "neighbours": {"Cs": "12 F at 3.08 to 3.71 Å [6 more F at 3.92 to 4.04 Å]", "Zn": "6 F (2 at 1.97 and 4 at 2.05 Å) [ZnF₆ octahedron]", "Sc": "6 F (4 at 2.00 and 2 at 2.04 Å) [ScF₆ octahedron, angles 87 to 93°]", "F1": "2 Zn at 1.97 Å (139° apart) and 1 Cs at 3.08 Å", "F2": "2 Sc at 2.04 Å (138° apart) and 3 Cs (1 at 3.52 and 2 at 3.71 Å)", "F3": "1 Sc at 2.00 Å, 1 Zn at 2.05 Å (Sc–F–Zn 137°) and 2 Cs at 3.25 and 3.59 Å"}, "shortest_distances_of_other_pairs_Å": {"Zn–Zn": 3.69, "Zn–Sc": 3.77, "Sc–Sc": 3.82}, "lowest_mixture_of_other_formulas": [{"formula": "CsScF4", "space_group": "Pmmn", "share_of_atoms": 0.667, "formation_energy_eV_per_atom": -3.9, "structure_is_by_analogy": true}, {"formula": "ZnF2", "space_group": "P4_2/mnm", "share_of_atoms": 0.333, "formation_energy_eV_per_atom": -2.591, "structure_is_from": "the Materials Project"}], "energy_above_that_mixture_meV_per_atom": -11}, "structure": {"cell": {"a": 7.388, "b": 7.639, "c": 10.675}, "sites": [["Cs", "4e", 0, 0.25, 0.6023], ["Zn", "4c", 0.25, 0.25, 0.25], ["Sc", "4a", 0, 0, 0], ["F", "4e", 0, 0.25, 0.3141], ["F", "4e", 0, 0.25, 0.9319], ["F", "16j", 0.1964, 0.0573, 0.1217]], "relaxed_in": "r²SCAN", "before_relaxation": {"source": "a calculated one from the Alexandria database", "space_group": "Imma", "cell": {"a": 7.503, "b": 7.748, "c": 10.85}, "sites": [["Cs", "4e", 0, 0.25, 0.6054], ["Zn", "4c", 0.25, 0.25, 0.25], ["Sc", "4a", 0, 0, 0], ["F", "4e", 0, 0.25, 0.3164], ["F", "4e", 0, 0.25, 0.934], ["F", "16j", 0.1948, 0.0554, 0.1218]]}}, "notes_on_the_results": {"notes": ["Through its 6 F, Zn shares corners with 2 Zn (Zn–F–Zn 139°) and 4 Sc. Through its 6 F, Sc shares corners with 4 Zn and 2 Sc (Sc–F–Sc 138°). That count leaves out Cs.", "Another structure of this formula, one built by analogy with a form of CsZnAlF₆, in space group Pnma, lies 3 meV per atom below the crystal, which counts as a tie, and its volume is about 3% smaller.", "No moments survive from a start with parallel spins.", "The band gap is indirect, from the zone-boundary point k = (0, 0, 1) to Γ. The least direct gap lies at the zone-boundary point k = (0, 0, 1). Here k is in the reciprocal axes of the conventional cell."]}, "run_times": {"relaxation_and_ground_state": ["The learned potential PET-MAD, first guess at the structure, which DFT may not use (18 atoms): 11 s on 4 vCPUs (Intel Xeon).", "r²SCAN single point, 2 runs (18 atoms): 12 s (5×5×5 k-mesh) and 14 s (3×3×3 k-mesh, spin-polarised) on 4 vCPUs (Intel Xeon).", "r²SCAN relaxation (18 atoms, 3×3×3 k-mesh, 5 steps): 12 s on 4 vCPUs (Intel Xeon).", "r²SCAN single point with band energies (18 atoms, 3×3×3 k-mesh, bands at 55 k-points): 6 s on 16 vCPUs (Intel Xeon).", "r²SCAN single point with band energies (18 atoms, 3×3×3 k-mesh, bands at 8 k-points): 8 s on 4 vCPUs (Intel Xeon).", "Together these used 5.4 vCPU-minutes."]}}